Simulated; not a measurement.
{"property": "formation energy and charge levels of a defect in a 2D semiconductor or insulator", "host": "monolayer SnSe (puckered)", "formula": "SnSe", "defect": "Bi on a site of Se", "symbol": "Bi_Se", "series": ["Atoms on a site of Se, in monolayer SnSe, with what is put in changing", "Monolayers with Bi on the site of an anion, with the host changing"], "method": "Plane-wave PAW DFT in our DFT code, on a free-standing monolayer that repeats only in its plane, with no symmetry and no vibrations. r²SCAN+rVV10 made 78 rough relaxations in a cell of 48 sites at one k-point, from different sites, remade bonds, random moves and net spins, and from the lowest neutral shapes among 120 relaxations in the learned potential PET-MAD and in another. r²SCAN+rVV10 relaxed the lowest few at each charge in the main cell of 100 sites at Γ, and HSE06, which has no dispersion here, relaxed the lowest few of those, and each charge's shape at the next. r²SCAN+rVV10 also tried HSE06's lowest. rev-vdW-DF2 relaxed only r²SCAN+rVV10's lowest, or failing that HSE06's. Each of these three functionals has its own lattice, which is held. Forces were brought under 0.025 eV/Å. The charges from −2 to +2 were tried. The screened hybrid is a single point on HSE06's structure. It is r²SCAN with a share of exact exchange that follows the sheet's calculated screening, from 7% at short range to 100% at long range. Spin–orbit coupling is only in the values that name it, which are single points with any moment along the normal. Each listed charge's lowest state in the main cell was tested by our DFT code's search for lower electronic states. A charged cell is corrected to a lone defect by our own form of the dielectric-slab correction (after Komsa and others, Phys. Rev. X 4, 031044), with r²SCAN+rVV10's static polarisabilities and the far atoms' potentials.", "lab_check_and_known_error": "This kind missed its lab check for levels, sites and ionisation energies, and passed it for the type of doping. The levels were measured by tunnelling in Mo and W dichalcogenides on substrates, while these sheets are free, and are themselves uncertain by 0.1 to 0.35 eV. With spin–orbit shifts added, HSE06's one-electron levels missed 21 measured depths by 0.30 eV on average (14% of the gap, against a mark of 10%), mostly by being shallower, and ordered 87% of clearly different pairs rightly. Its charge transition levels missed 12 by 0.29 eV (15%), the screened hybrid's by 0.27 (14%), and both ordered only 55% rightly. HSE06 had the measured type of doping in 24 of 26 cases, and the site, shape or spin in 10 of 14, some of them measured on thicker crystals, and two hosts' ionisation energies missed by 3% on average. Before doubtful measurements were set aside those were 25 of 29, 10 of 15 and, for three hosts, 6%. No formation energy was checked against a measurement. In r²SCAN+rVV10, and mostly in Mo and W dichalcogenides, a cell about twice as large moved formation energies and levels by 0.02 eV on average (under 1% of the mean energy or gap), though a shallow carrier's can move by 0.2. In that functional VASP repeated 49 formation energies to 0.02 eV on average (0.7% of their mean size), and 99 levels to under 0.01 eV (0.3% of the gap). In 59 cases from across this kind, a search with three times the starts found an HSE06 state that was over 0.1 eV lower (4% of a typical gap) at 10 of 195 charges, by up to 0.85 eV, though at none in a Mo or W dichalcogenide.", "definitions": "A defect counts as named while its guests stay near their sites and no other atom leaves its own by most of a bond. Other defects of the same atoms, such as swaps, weren't searched in full. Charge transition levels are thermodynamic, between the lowest shapes and spins found at each charge, and include the weakly screened energy of charging a sheet in vacuum. Of the band gaps, only the screened hybrid's and G₀W₀'s have that energy too, so a level just beyond another method's edge (a negative depth) can be inside a free sheet's gap. The screened hybrid's depths can be a few tenths of an eV too large, as its gap is mostly wider than G₀W₀'s and lacks spin–orbit coupling. A substrate or a dielectric would narrow the gap, and make donors and acceptors shallower. A carrier spreads over the cell if its mean weight on the outer half of the atoms is over 60% of that on all. A charge that is only such a carrier isn't counted, and a method that doesn't hold a charge has no value for its levels. A defect that is positive at mid-gap acts as a donor, and one that is negative as an acceptor, while a neutral one may still be a deep trap. There two charges are given where a level lies within 0.1 eV, and a neutral defect's spread carrier counts as given up. The screening length is 2π times the in-plane polarisability. One-electron levels are Kohn–Sham eigenvalues above that method's valence band, aligned by the far atoms with no charge correction. They're among the ten bands on either side of the last filled one, less those that spread over the cell. Without spin or spin–orbit coupling each holds two electrons. HSE06's solid reservoirs have r²SCAN+rVV10's cells, which are scaled to its own minimum unless they hold layers, chains or molecules. In a limit that is rich in one of the host's elements, the monolayer sets the other's, and no further compound is considered. A method in which the monolayer is unstable against its elements has no such limits. Heights count from the bent sheet, and nearest atoms are in Å from the defect's middle, with z along the normal. Moments are Hirshfeld's. A small v is a vacancy.", "notes": ["Bi_Se(+2) is counted, in r²SCAN+rVV10 and the runs that start from it, with another shape. There: One Bi lies 0.80 Å outwards and 0.06 Å sideways from a site of Se, with 5 Sn at 3.11, 3.13, 3.17, 3.26 and 3.30 Å. Of the host's atoms, these have drawn together: Se–Sn from 3.36 to 2.96 Å. The sheet bends by 0.3 Å across the cell.", "Bi_Se(+2) fits the model of its charge poorly, so its correction is less sure.", "Bi_Se(+1) is counted, in r²SCAN+rVV10 and the runs that start from it, with another shape. There: One Bi lies 0.77 Å outwards and 0.13 Å sideways from a site of Se, with 5 Sn at 3.03, 3.09, 3.11, 3.19 and 3.36 Å.", "At the charge -2, r²SCAN+rVV10 didn't hold a further electron at the defect."], "host_values": {"lattice_constants_Å": {"HSE06": [4.196, 4.51], "r²SCAN+rVV10": [4.168, 4.492], "rev-vdW-DF2": [4.267, 4.393]}, "bonds_in_HSE06_Å": {"Sn–Se": [2.69, 2.82]}, "band_gap_eV": {"HSE06": 1.6, "screened hybrid": 2.19, "r²SCAN+rVV10": 1.39, "rev-vdW-DF2": 1.01, "r²SCAN+rVV10 with spin–orbit coupling": 1.3, "G₀W₀ from r²SCAN, on HSE06's structure": 2.22}, "valence_band_from_the_vacuum_eV": {"HSE06": -4.77, "screened hybrid": -5.08, "r²SCAN+rVV10": -4.65, "rev-vdW-DF2": -4.53, "r²SCAN+rVV10 with spin–orbit coupling": -4.64}, "static_screening_length_in_r²SCAN+rVV10_Å": 116.7, "carriers_trapped_by_the_perfect_sheet": {"about": "In the same cells and methods, the sheet with no defect was searched for a pair of holes or of electrons that traps itself, from joined atoms and broken bonds, and in HSE06 for a single carrier, from a few distortions. A positive depth means that they are lower trapped than in the band, and a negative one that the state is metastable. No barrier to trapping was calculated, and none of this was checked against a measurement.", "states": [{"carriers": "two electrons", "structure_in_HSE06": "Of the host's atoms, these have drawn together: Se–Sn from 3.37 to 2.87 Å, Se–Sn from 3.37 to 2.95 Å and Sn–Sn from 4.20 to 3.13 Å. Of the host's atoms, these have drawn apart: Se–Sn from 2.82 to 3.43 Å (×2). The sheet bends by 0.4 Å across the cell.", "transition": "(0/-2)", "below_the_conduction_band_eV": {"HSE06": -0.22, "screened hybrid": 0.1, "r²SCAN+rVV10": -0.31}}]}, "formation_energy_eV_per_formula_unit": {"HSE06": -0.79, "r²SCAN+rVV10": -0.65, "rev-vdW-DF2": -0.69}}, "formation_energy_when_neutral_eV": {"caution": "Some of these results are doubtful; see the notes after them.", "from solid Bi (R-3m) and solid Se (P3_121)": {"HSE06": 1.95, "r²SCAN+rVV10": 1.96, "rev-vdW-DF2": 1.72}, "on the two limits": "They are lower bounds, since a guest's own compounds with the host's elements may form first, which can raise them by several eV.", "Sn-rich, with Bi from solid Bi (R-3m)": {"HSE06": 1.16, "r²SCAN+rVV10": 1.31, "rev-vdW-DF2": 1.04}, "Se-rich, with Bi from solid Bi (R-3m)": {"HSE06": 1.95, "r²SCAN+rVV10": 1.96, "rev-vdW-DF2": 1.72}, "notes_on_the_results": {"caution": ["In rev-vdW-DF2 a carrier spreads over the cell, unlike in HSE06."]}}, "charge_with_the_Fermi_level_at_mid_gap": {"HSE06": "-1", "screened hybrid": "-1", "r²SCAN+rVV10": "-1", "rev-vdW-DF2": "-1"}, "charges_stable_within_the_gap": {"HSE06": [1, 0, -1], "screened hybrid": [2, 1, 0, -1]}, "charge_transition_levels": [{"transition": "(+2/+1)", "from_the_vacuum_eV": {"HSE06": -4.9, "screened hybrid": -4.92, "r²SCAN+rVV10": -4.85, "r²SCAN+rVV10 with spin–orbit coupling": -4.86}, "above_the_valence_band_eV": {"HSE06": -0.12, "screened hybrid": 0.16, "r²SCAN+rVV10": -0.2, "r²SCAN+rVV10 with spin–orbit coupling": -0.22}, "below_the_conduction_band_eV": {"HSE06": 1.72, "screened hybrid": 2.03, "r²SCAN+rVV10": 1.59, "r²SCAN+rVV10 with spin–orbit coupling": 1.52}, "notes_on_the_results": {"caution": ["At the charge +2, r²SCAN+rVV10 has another shape or spin than HSE06, and rev-vdW-DF2 starts from that. At the charge +1, r²SCAN+rVV10 has another shape or spin than HSE06, and rev-vdW-DF2 starts from that."]}}, {"transition": "(+1/0)", "caution": "Some of these results are doubtful; see the notes after them.", "from_the_vacuum_eV": {"HSE06": -4.39, "screened hybrid": -4.48, "r²SCAN+rVV10": -4.46, "r²SCAN+rVV10 with spin–orbit coupling": -4.42}, "above_the_valence_band_eV": {"HSE06": 0.38, "screened hybrid": 0.6, "r²SCAN+rVV10": 0.2, "r²SCAN+rVV10 with spin–orbit coupling": 0.22}, "below_the_conduction_band_eV": {"HSE06": 1.22, "screened hybrid": 1.59, "r²SCAN+rVV10": 1.19, "r²SCAN+rVV10 with spin–orbit coupling": 1.08}, "notes_on_the_results": {"caution": ["At the charge +1, r²SCAN+rVV10 has another shape or spin than HSE06, and rev-vdW-DF2 starts from that."]}}, {"transition": "(0/-1)", "caution": "Some of these results are doubtful; see the notes after them.", "from_the_vacuum_eV": {"HSE06": -4.16, "screened hybrid": -4.21, "r²SCAN+rVV10": -4.12, "rev-vdW-DF2": -4.14, "r²SCAN+rVV10 with spin–orbit coupling": -4.07}, "above_the_valence_band_eV": {"HSE06": 0.61, "screened hybrid": 0.88, "r²SCAN+rVV10": 0.53, "rev-vdW-DF2": 0.4, "r²SCAN+rVV10 with spin–orbit coupling": 0.58}, "below_the_conduction_band_eV": {"HSE06": 0.99, "screened hybrid": 1.31, "r²SCAN+rVV10": 0.86, "rev-vdW-DF2": 0.61, "r²SCAN+rVV10 with spin–orbit coupling": 0.72}, "notes_on_the_results": {"caution": ["In rev-vdW-DF2 a carrier spreads over the cell, unlike in HSE06."]}}], "agreement_of_the_methods": "HSE06, r²SCAN+rVV10 and rev-vdW-DF2 agree on the sign of the formation energy from the elements, and span 0.24 eV, or 12% of the largest. HSE06, screened hybrid, r²SCAN+rVV10 and rev-vdW-DF2 agree on its charge at mid-gap. From the vacuum, the 3 functionals' (+2/+1) levels span 0.07 eV, or 4% of HSE06's gap. From the vacuum, the 3 functionals' (+1/0) levels span 0.09 eV, or 6% of HSE06's gap. From the vacuum, the 4 functionals' (0/-1) levels span 0.09 eV, or 6% of HSE06's gap.", "states": [{"charge": 2, "method": "HSE06", "net_spin_μB": 1, "structure": "One Bi lies 0.77 Å outwards and 0.13 Å sideways from a site of Se, with 4 Sn at 2.98, 3.11, 3.18 and 3.40 Å. Of the host's atoms, these have drawn together: Se–Sn from 3.37 to 2.65 Å and Se–Sn from 3.37 to 2.89 Å. Of the host's atoms, these have drawn apart: Se–Sn from 2.82 to 3.80 Å. The sheet bends by 0.3 Å across the cell.", "largest_moments_μB": ["Bi 0.27", "Sn 0.18", "Sn 0.07", "Se 0.06", "Se 0.06"], "Bader_charges_e": ["Bi -0.05"], "one_electron_levels_in_the_gap_eV": {"HSE06": ["0.14: up, filled, 45% on Se, 41% on Sn, 14% on Bi", "1.08: up, empty, 44% on Sn, 38% on Se, 18% on Bi", "0.63: down, empty, 45% on Sn, 34% on Se, 22% on Bi", "1.14: down, empty, 44% on Sn, 38% on Se, 18% on Bi"], "r²SCAN+rVV10 with spin–orbit coupling": ["0.08: filled", "0.33: empty", "0.51: empty", "0.64: empty"]}, "charge_correction_eV": 1.7, "nearest_atoms": ["Bi 0.00 0.00 1.79", "Sn 0.10 -0.46 -1.35", "Sn -2.16 1.78 0.76", "Sn 2.33 1.93 1.05", "Sn -1.99 -2.70 1.19", "Sn 2.13 -2.71 1.24", "Se 2.17 -2.33 -1.39", "Se -2.02 -2.34 -1.46"], "next_states_found": [{"higher_by_eV": {"HSE06": 0.05}, "net_spin_μB": 1, "structure": "One Bi lies 0.77 Å outwards and 0.33 Å sideways from a site of Se, with 5 Sn at 3.03, 3.14, 3.19, 3.34 and 3.40 Å. Of the host's atoms, these have drawn together: Se–Sn from 3.37 to 2.92 Å. The sheet bends by 0.3 Å across the cell."}]}, {"charge": 1, "method": "HSE06", "net_spin_μB": 0, "structure": "One Bi lies 0.74 Å outwards and 0.08 Å sideways from a site of Se, with 5 Sn at 2.96, 3.08, 3.10, 3.39 and 3.44 Å. Of the host's atoms, these have drawn together: Se–Sn from 3.37 to 2.67 Å and Se–Sn from 3.37 to 2.89 Å. Of the host's atoms, these have drawn apart: Se–Sn from 2.82 to 3.84 Å. The sheet bends by 0.2 Å across the cell.", "Bader_charges_e": ["Bi -0.23"], "one_electron_levels_in_the_gap_eV": {"HSE06": ["0.15: filled, 44% on Se, 41% on Sn, 15% on Bi", "1.13: empty, 46% on Sn, 37% on Se, 17% on Bi"], "r²SCAN+rVV10 with spin–orbit coupling": ["0.12 (×2): filled", "0.54 (×2): empty"]}, "charge_correction_eV": 0.42, "nearest_atoms": ["Bi 0.00 0.00 1.92", "Sn 0.09 -0.40 -1.16", "Sn -2.13 1.79 0.91", "Sn 2.32 1.97 1.45", "Sn 2.12 -2.65 1.34", "Sn -2.03 -2.66 1.37", "Se 2.16 -2.26 -1.28", "Se 2.22 2.24 -1.25", "Se -2.04 -2.30 -1.29"], "next_states_found": [{"higher_by_eV": {"HSE06": 0.05}, "net_spin_μB": 0, "structure": "One Bi lies 0.74 Å outwards and 0.34 Å sideways from a site of Se, with 5 Sn at 3.01, 3.06, 3.13, 3.32 and 3.38 Å. The sheet bends by 0.1 Å across the cell."}, {"higher_by_eV": {"HSE06": 0.11}, "net_spin_μB": 0, "structure": "One Bi lies 0.77 Å outwards and 0.08 Å sideways from a site of Se, with 5 Sn at 3.05 (×2), 3.12 and 3.32 (×2) Å. Its moments are opposed (a broken-symmetry state), so this isn't a true gap between multiplets."}]}, {"charge": 0, "method": "HSE06", "net_spin_μB": 1, "structure": "One Bi lies 0.75 Å outwards and 0.13 Å sideways from a site of Se, with 5 Sn at 3.04 (×2), 3.07, 3.27 and 3.35 Å.", "largest_moments_μB": ["Bi 0.22", "Sn 0.17", "Sn 0.08", "Se 0.06"], "Bader_charges_e": ["Bi -0.38"], "one_electron_levels_in_the_gap_eV": {"HSE06": ["0.03: up, filled, 47% on Sn, 33% on Se, 20% on Bi", "0.29: up, filled, 46% on Se, 41% on Sn, 13% on Bi", "0.16: down, filled, 46% on Sn, 34% on Se, 20% on Bi", "0.67: down, empty, 46% on Sn, 36% on Se, 18% on Bi"], "r²SCAN+rVV10 with spin–orbit coupling": ["0.09: filled", "0.16: filled", "0.31: filled", "0.52: empty"]}, "nearest_atoms": ["Bi 0.00 0.00 2.03", "Sn -0.04 -0.20 -1.03", "Sn -2.22 1.98 1.36", "Sn 2.19 2.05 1.50", "Sn 2.00 -2.49 1.31", "Sn -2.13 -2.50 1.39", "Se 2.07 2.36 -1.19", "Se -2.13 2.35 -1.28", "Se -2.15 -2.12 -1.26", "Se 2.06 -2.11 -1.31"]}, {"charge": -1, "method": "HSE06", "net_spin_μB": 0, "structure": "One Bi lies 0.75 Å outwards and 0.16 Å sideways from a site of Se, with 5 Sn at 3.03 (×3) and 3.27 (×2) Å. The sheet bends by 0.2 Å across the cell.", "Bader_charges_e": ["Bi -0.56"], "one_electron_levels_in_the_gap_eV": {"HSE06": ["0.06: filled, 48% on Sn, 31% on Se, 21% on Bi", "0.29: filled, 44% on Se, 42% on Sn, 14% on Bi"], "r²SCAN+rVV10 with spin–orbit coupling": ["0.14 (×2): filled", "0.33 (×2): filled"]}, "charge_correction_eV": 0.45, "nearest_atoms": ["Bi 0.00 0.00 2.17", "Sn 0.00 -0.19 -0.85", "Sn -2.20 2.02 1.66", "Sn 2.20 2.02 1.66", "Sn 2.05 -2.46 1.51", "Sn -2.05 -2.46 1.51", "Se -2.10 2.36 -1.04", "Se 2.10 2.36 -1.04", "Se 2.11 -2.10 -1.14", "Se -2.11 -2.11 -1.14"]}], "lowest_neutral_shapes_of_the_search": [{"method": "r²SCAN+rVV10, roughly, in the small cell", "above_the_lowest_eV": 0.0, "net_spin_μB": 1, "structure": "One Bi lies 0.79 Å outwards and 0.16 Å sideways from a site of Se, with 5 Sn at 3.05, 3.07, 3.09, 3.21 and 3.31 Å."}, {"method": "r²SCAN+rVV10, roughly, in the small cell", "above_the_lowest_eV": 0.16, "net_spin_μB": 1, "structure": "One Bi lies 0.09 Å outwards from a site of Se, with 5 Sn at 2.97, 3.02 (×2), 3.27 and 3.30 Å. The sheet bends by 0.1 Å across the cell."}, {"method": "r²SCAN+rVV10, roughly, in the small cell", "above_the_lowest_eV": 0.56, "net_spin_μB": 1, "structure": "One Bi lies 0.76 Å outwards and 0.21 Å sideways from a site of Se, with 4 Sn at 3.00 (×2), 3.10 and 3.36 Å. Around a taken site of Se, Sn–Sn has closed from 4.23 to 3.62 Å. Of the host's atoms, these have drawn together: Se–Sn from 3.36 to 2.76 Å and Sn–Sn from 4.23 to 3.13 Å. Of the host's atoms, these have drawn apart: Se–Sn from 2.81 to 3.52 Å. The sheet bends by 0.2 Å across the cell."}], "run_times": ["r²SCAN+rVV10 single point in our DFT code (48 atoms): 23 s on 4 vCPUs (AMD EPYC).", "r²SCAN+rVV10 rough relaxations of the search, up to eight in turn, in our DFT code, 18 runs (48 atoms): 55 to 5,524 s each on 4 vCPUs (AMD EPYC, Intel Xeon).", "relaxations with a learned potential, and not DFT (48 atoms): 7 s on one shared H100.", "relaxations with the learned potential PET-MAD, and not DFT (48 atoms): 87 s on 16 vCPUs (AMD EPYC).", "r²SCAN+rVV10 single point in our DFT code, 6 runs (100 atoms): 38 to 188 s each on 16 vCPUs (AMD EPYC, Intel Xeon).", "r²SCAN+rVV10 relaxation in our DFT code, 15 runs (100 atoms): 82 to 284 s each on 16 vCPUs (AMD EPYC, Intel Xeon).", "HSE06 single point in our DFT code (100 atoms): 12 s on one H200.", "HSE06 relaxation in our DFT code (100 atoms): 1,238 s on 16 vCPUs (Intel Xeon).", "HSE06 relaxation in our DFT code, 8 runs (100 atoms): 17 to 28 s each on one H200.", "HSE06 relaxation in our DFT code, 6 runs (100 atoms): 13 to 27 s each on one H100.", "HSE06 search for a lower electronic state in our DFT code, 2 runs (100 atoms): 34 to 44 s each on one H100.", "r²SCAN+rVV10 search for a lower electronic state in our DFT code, 4 runs (100 atoms): 159 to 497 s each on 16 vCPUs (AMD EPYC, Intel Xeon).", "screened hybrid single point in our DFT code (100 atoms): 36 s on one H200.", "screened hybrid single point with a search for a lower electronic state in our DFT code, 2 runs (100 atoms): 50 to 104 s each on one H100.", "rev-vdW-DF2 single point in our DFT code (100 atoms): 33 s on 16 vCPUs (AMD EPYC).", "rev-vdW-DF2 relaxation with a search for a lower electronic state in our DFT code, 4 runs (100 atoms): 66 to 355 s each on 16 vCPUs (AMD EPYC, AMD EPYC 9755).", "r²SCAN+rVV10 spin–orbit single point in our DFT code (100 atoms): 15 s on one H200.", "r²SCAN+rVV10 spin–orbit single point with a search for a lower electronic state in our DFT code (100 atoms): 35 s on one H100.", "HSE06 search for a lower electronic state in our DFT code, 3 runs (100 atoms): 40 to 42 s each on one H200.", "r²SCAN+rVV10 spin–orbit single point with a search for a lower electronic state in our DFT code, 3 runs (100 atoms): 22 to 34 s each on one H200.", "screened hybrid single point with a search for a lower electronic state in our DFT code, 2 runs (100 atoms): 57 to 112 s each on one H200."]}